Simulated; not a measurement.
{"film": "amorphous InGaZnO₄", "defect": "an oxygen vacancy", "method": "Plane-wave PAW DFT in VASP 6.6.1, with the potentials In_d, Ga_d_GW, Zn, O and H, at 450 eV, in a periodic amorphous cell of about 72 metal atoms, made self-consistent at the one k-point (¼, ¼, ¼). Each run begins with a rough one in PBEsol, which in a charged cell gives a BRMIX warning, as it starts from neutral atoms. Every run is a single point at a structure that r²SCAN relaxed in our DFT code, in a cell that a learned potential had quenched. A defect's structure is a minimum from a search about one site. It needn't be the lowest there, nor its charge the stable one. The cell has one defect for about 100 O, and a uniform background cancels any charge. Its O are matched to the perfect film's by the least movement, which also names any vacant site, and a distance from the defect is from the nearest of that site and its H. The O K edge is the absorption of X-rays by one O's 1s electron, in the dipole approximation, as the mean of three polarisations. The cell is made self-consistent, without spin, with a whole 1s electron or half of one taken from that O and from the cell, in the meta-GGA r²SCAN or LAK. With that density held, the empty levels are found at four special k-points. A line's energy is its level, plus the cost in total energy of the whole hole in the same functional, plus one constant for each method, which puts crystalline ZnO's highest peak at 537.6 eV, the median of seven published spectra, which span 1.1 eV. Lines are Gaussians, 1 eV wide at half height, and there are no vibrations or excitations of a second electron. Everything is for 528 to 548 eV. The edge is where the cross-section first reaches 0.25 Mb, the mean energy is weighted by it, and a peak is a maximum that stands out by 3% of the highest. An initial-state shift is the depth of r²SCAN's 1s level with no hole, less the mean in the perfect cell. For that, the levels of the half of the atoms that lie furthest from the defect are aligned with the perfect cell's. The O is the hydroxyl's, or at a vacancy the one within 4 Å whose level the vacancy changes most, up or down. It's compared with the O at the same site of the perfect film. A film's spectrum would be the mean over all its O. In, Ga and Zn count as bonded to O within 2.65, 2.35 and 2.5 Å, and to H within 2.45, 2.2 and 2.25, and H to O within 1.3.", "film's_making": "The film is modelled by 8 cubic, periodic and stoichiometric cells of 168 atoms, with no surface and no hydrogen of their own. A learned potential cooled each from a melt, at 10 K/ps from 1,900 to 700 K, at no pressure. r²SCAN relaxed the cells to zero pressure, though a cube keeps a shear stress of about 1 GPa, and aged them: it put a vacancy (neutral, and +2) or a proton at each O, or a hydride beside each metal atom, relaxed, undid that and relaxed again, and kept any form that was over 0.04 eV lower with no O–O or metal–metal bond. A wider search can still find lower ones. A sputtered or ALD film isn't made so, and its structure may differ.", "known_errors": "At three sites in r²SCAN with a whole hole, a 3×3×3 mesh in place of the four k-points changed the cross-section by 1% on average, and moved the edge and peaks by at most 0.1 eV, though a faint peak can come or go. No larger cell was tried, and no second code has repeated a spectrum.", "lab_check": "Six measured peaks of crystalline β-Ga₂O₃, In₂O₃ and Mg(OH)₂ were compared with our nearest ones. On the scale that we had fixed beforehand, from the highest peaks of ZnO and MgO, r²SCAN's with a whole hole were 1.0 eV off on average, or 30% of the peaks' spacing, which misses our bar of 15%. That matched different peaks of MgO, so after seeing the spectra we set the scale here on ZnO alone. On it the miss is 0.5 eV (15%) with a whole hole in either functional, which is no fresh test. Half a hole does as well on the oxides, but gives no separate first peak in the hydroxide. The heights weren't checked, and we found no measured spectrum of a film like these or of a defect.", "series": "O K edges: oxygen vacancies in amorphous InGaZnO₄", "cell": {"name": "cell 5, site 102", "atoms_with_no_defect": "In24 Ga24 Zn24 O96", "side_Å": 12.84, "film's_density_g/cm³": 5.84}, "charge": "0", "metals_about_the_vacant_site_in_the_perfect_film": "In2GaZn", "atoms_within_4_Å_of_the_defect_or_described_below,_by_their_numbers_in_this_cell,_xyz_in_Å": "the vacant site: 0.00 0.00 0.00; In 2: -0.25 1.79 0.00; Zn 52: 1.54 0.10 -1.03; Ga 44: -0.39 -0.67 2.11; O 100: -1.94 -1.30 1.18; O 93: -0.88 1.12 2.24; In 15: -2.69 -0.22 -0.44; O 98: 1.03 -1.23 -2.34; O 136: 1.50 -0.44 2.42; O 128: -2.32 1.75 -0.26; O 91: 3.06 -0.32 0.21; Zn 68: -0.70 -2.21 -2.14; O 95: 0.35 -2.63 1.71; O 119: -0.23 2.54 -2.05; Ga 29: 2.73 0.77 1.67; O 81: -2.19 -0.99 -2.41; In 10: 2.45 -2.17 1.34; O 161: 2.53 2.45 1.05; O 72: 2.67 1.66 -2.08; O 108: 0.13 3.79 0.63; O 101: -0.53 -3.71 -0.97; Ga 31: 1.15 2.13 -3.12; O 141: 2.73 -2.87 -0.54", "about_this_form": ["In r²SCAN this form's highest filled level lies 0.3 to 0.7 eV under the conduction edge. "], "O": "atom 100", "is": "the most changed O within 4 Å", "neighbours_(and_how_many_O_each_metal_has)": "Ga at 1.91 Å (5 O), Zn at 2.01 Å (5 O), In at 2.08 Å (4 O)", "from_the_defect_Å": 2.61, "in_the_perfect_film": "Ga at 1.93 Å (6 O), Zn at 1.94 Å (5 O), In at 2.07 Å (5 O)", "moved_from_there_Å": 0.13, "initial-state_shift_in_r²SCAN_eV": -0.1, "of_which_the_change_from_the_perfect_film_eV": 0.51, "absorption_in_the_perfect_film": {"cross-section_in_Mb_at_every_0.5_eV_from_528_eV": {"r²SCAN, whole hole": "0.00 0.00 0.00 0.00 0.01 0.04 0.13 0.24 0.33 0.44 0.59 0.77 1.00 1.16 0.96 0.70 0.57 0.53 0.53 0.56 0.61 0.66 0.66 0.65 0.67 0.71 0.68 0.64 0.55 0.44 0.40 0.40 0.37 0.34 0.35 0.36 0.38 0.39 0.37 0.36 0.34", "r²SCAN, half a hole": "0.00 0.00 0.00 0.01 0.03 0.08 0.15 0.25 0.37 0.48 0.57 0.71 0.95 1.13 1.07 0.85 0.70 0.67 0.66 0.65 0.69 0.75 0.76 0.75 0.81 0.83 0.85 0.82 0.70 0.59 0.59 0.55 0.46 0.43 0.43 0.42 0.42 0.43 0.43 0.40 0.38", "LAK, whole hole": "0.00 0.00 0.00 0.00 0.01 0.05 0.14 0.24 0.33 0.46 0.63 0.81 0.99 1.08 0.91 0.69 0.56 0.51 0.50 0.52 0.58 0.63 0.63 0.62 0.64 0.68 0.66 0.64 0.56 0.45 0.39 0.39 0.37 0.34 0.34 0.35 0.37 0.38 0.36 0.34 0.33"}, "peaks_in_eV_(and_Mb)": {"r²SCAN, whole hole": "534.5 (1.16), 540.5 (0.71), 546.3 (0.39)", "r²SCAN, half a hole": "534.6 (1.15), 541.1 (0.85)", "LAK, whole hole": "534.4 (1.08), 540.6 (0.68), 546.3 (0.38)"}, "edge_eV": {"r²SCAN, whole hole": 531.54, "r²SCAN, half a hole": 531.48, "LAK, whole hole": 531.53}, "mean_energy_eV": {"r²SCAN, whole hole": 538.71, "r²SCAN, half a hole": 538.93, "LAK, whole hole": 538.66}}, "absorption_with_the_defect": {"cross-section_in_Mb_at_every_0.5_eV_from_528_eV": {"r²SCAN, whole hole": "0.00 0.00 0.00 0.00 0.00 0.04 0.16 0.33 0.43 0.60 0.87 1.02 1.01 0.91 0.71 0.56 0.52 0.55 0.55 0.55 0.59 0.62 0.61 0.63 0.63 0.63 0.60 0.57 0.54 0.47 0.41 0.38 0.36 0.33 0.34 0.37 0.37 0.36 0.35 0.35 0.34", "r²SCAN, half a hole": "0.00 0.00 0.00 0.00 0.02 0.08 0.23 0.40 0.49 0.60 0.82 0.99 1.07 1.05 0.86 0.69 0.66 0.66 0.67 0.69 0.69 0.68 0.71 0.73 0.77 0.78 0.74 0.72 0.66 0.59 0.54 0.50 0.43 0.41 0.44 0.43 0.40 0.39 0.39 0.39 0.39", "LAK, whole hole": "0.00 0.00 0.00 0.00 0.01 0.06 0.19 0.33 0.42 0.64 0.92 1.03 0.98 0.84 0.65 0.53 0.52 0.53 0.53 0.52 0.55 0.58 0.59 0.61 0.60 0.60 0.58 0.55 0.53 0.47 0.41 0.38 0.36 0.33 0.35 0.37 0.36 0.35 0.34 0.34 0.33"}, "peaks_in_eV_(and_Mb)": {"r²SCAN, whole hole": "533.7 (1.03), 539.7 (0.63)", "r²SCAN, half a hole": "534.2 (1.08), 540.3 (0.78), 545.1 (0.44)", "LAK, whole hole": "533.5 (1.03), 539.6 (0.61), 545.5 (0.37)"}, "edge_eV": {"r²SCAN, whole hole": 531.24, "r²SCAN, half a hole": 531.06, "LAK, whole hole": 531.19}, "mean_energy_eV": {"r²SCAN, whole hole": 538.48, "r²SCAN, half a hole": 538.61, "LAK, whole hole": 538.44}}, "change_from_the_perfect_film_eV": {"edge": {"r²SCAN, whole hole": -0.31, "r²SCAN, half a hole": -0.42, "LAK, whole hole": -0.34}, "mean energy": {"r²SCAN, whole hole": -0.23, "r²SCAN, half a hole": -0.33, "LAK, whole hole": -0.22}}, "run_times": ["r²SCAN ground state, with core levels and field gradients, in VASP, 2 runs (167 to 168 atoms): 502 to 753 s each on 16 vCPUs (AMD EPYC, Intel Xeon).", "r²SCAN single point with a core hole, and its absorption at that density, in VASP, 2 runs (167 to 168 atoms): 2,003 to 2,573 s each on 16 vCPUs (AMD EPYC).", "r²SCAN single point with half a core hole, and its absorption at that density, in VASP, 2 runs (167 to 168 atoms): 2,275 to 2,607 s each on 16 vCPUs (AMD EPYC, Intel Xeon).", "LAK single point with a core hole, and its absorption at that density, in VASP, 2 runs (167 to 168 atoms): 2,344 to 2,988 s each on 16 vCPUs (AMD EPYC).", "LAK ground state, with core levels and field gradients, in VASP, 2 runs (167 to 168 atoms): 606 to 634 s each on 16 vCPUs (AMD EPYC, Intel Xeon)."]}